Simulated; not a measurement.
{"formula": "Mn4Ni15Si", "space_group": "P4/mmm", "property": "orbital make-up of the electronic states", "method": {"name": "r²SCAN, with Löwdin's projections of the states", "program": "our DFT code", "known_error": "In our tests on 61 crystals, our DFT code and VASP agreed within 0.05 eV on a centre and 1 point on a share nine times in ten, but another choice of orbitals often changes a share by 10 to 60% of itself, and typically moves a centre by 0.1 eV, or by 0.3 for an early metal's d and 0.7 for a metal's p."}, "notes": ["Our DFT code projects the states on free atoms' orbitals, made orthogonal by Löwdin's method, and our own script averages over energy, so counts and shares are approximate.", "A shell's centre is the mean energy of the middle 80% of its filled states, over all its element's atoms, and its marks are the means around their 10% and 90% points. Its count includes its share of the bonds, so a formally empty shell has one too.", "Energies are from the Fermi level, and states are counted down to −12 eV, or −17 for Si 3p. A shell may have gaps between its marks, so its centre is a mean and needn't be a level. Weight in a distant band can pull a mark far out, and the centre too.", "Densities of states are of both spins, and are converged to about 5%, except beside narrow peaks and in dips. Those at the Fermi level are averaged over about 0.1 eV, so beside a steep edge they take in its tail.", "The rest of the states lies in shells that aren't named, such as most elements' outer s, or in no orbital, as between the atoms. Most metals' empty p shells aren't projected on, so their neighbours' counts and shares take in part of that weight.", "The remaining notes are on the crystal's structure and ground state.", "r²SCAN can give a metal moments that are too large, or that the real one lacks, and can choose the wrong order."], "structure": {"cell": {"a": 3.54, "c": 17.586}, "sites": [["Mn", "2g", 0, 0, 0.1972], ["Mn", "2g", 0, 0, 0.3989], ["Ni", "1c", 0.5, 0.5, 0], ["Ni", "2e", 0, 0.5, 0.5], ["Ni", "2h", 0.5, 0.5, 0.1957], ["Ni", "2h", 0.5, 0.5, 0.3988], ["Ni", "4i", 0, 0.5, 0.0947], ["Ni", "4i", 0, 0.5, 0.2976], ["Si", "1a", 0, 0, 0]], "relaxed_in": "r²SCAN", "starting_structure": "a calculated one from the Alexandria database"}, "values": {"filled_shells": {"Mn 3d": {"electrons_per_atom": 5.7, "centre_eV": -2.56, "lower_mark_eV": -4.6, "upper_mark_eV": -0.7}, "Ni 3d": {"electrons_per_atom": 8.8, "centre_eV": -2.17, "lower_mark_eV": -4.1, "upper_mark_eV": -0.8}, "Si 3p": {"electrons_per_atom": 3.1, "centre_eV": -5.1, "lower_mark_eV": -7.4, "upper_mark_eV": -1.9}}, "states_at_the_fermi_level_per_eV_per_atom": 0.46, "mean_states_per_eV_per_atom_in_ranges_from_the_fermi_level": {"−1.5 to 0 eV": 1.83, "−0.3 to 0 eV": 0.53, "0 to 0.3 eV": 0.53, "0 to 1.5 eV": 0.42}, "shares_at_the_fermi_level_percent": {"Ni 3d": 75, "Mn 3d": 7, "Si 3p": 2, "the rest": 16}, "states_at_the_fermi_level_per_eV_per_atom_of_its_element": {"Mn 3d": 0.16, "Ni 3d": 0.46, "Si 3p": 0.2}}, "ground_state": {"method": "r²SCAN", "program": "our DFT code", "energy_above_hull_meV_per_atom": 3, "magnetic_order": "ferromagnetic"}, "notes_on_the_results": {"notes": ["Within 1.5 eV of the Fermi level the density of states, per eV and atom and averaged over about 0.1 eV, is highest (2.71) at −0.95 eV. Within 1.5 eV of the Fermi level it is lowest (0.27) at +0.90 eV."]}, "run_times": {"this_property": ["Our DFT code, r²SCAN single point with density of states (20 atoms, 300 k-points, 1,444-point k-mesh for the density of states, spin-polarised): 2.3 min on 16 vCPUs (Intel Xeon)."]}}